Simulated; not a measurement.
{"formula": "VO2", "space_group": "Pmma", "property": "thermal expansion", "method": {"name": "harmonic phonons by finite displacements in r²SCAN+U", "program": "Our DFT code for the forces and phonopy 4.13 for the interpolation, with our own scripts for the force constants and sums", "known_error": "In our tests of r²SCAN, 11 of 136 crystals with a measured structure had an imaginary mode, and in 7 crystals whose lowest mode was at 20i to 73i cm⁻¹, VASP's lay within 9 cm⁻¹ of it."}, "notes": ["The remaining notes are on the crystal's structure and ground state.", "r²SCAN+U can choose the wrong magnetic order, or give one to a crystal that really has none.", "A U can give moments to a compound with one d electron that really has none, as it does the metal SrVO₃, and VO₂, whose ions really pair."], "caution": "Some of these results are doubtful; see the notes after them.", "values": {"mean_linear_expansion_at_300_K_1e-6_per_K": null}, "structure": {"cell": {"a": 6.251, "b": 2.984, "c": 6.343}, "sites": [["V", "2e", 0.25, 0, 0.2241], ["V", "2f", 0.25, 0.5, 0.7272], ["O", "2e", 0.25, 0, 0.542], ["O", "2e", 0.25, 0, 0.9459], ["O", "4j", 0.0479, 0.5, 0.2467]], "relaxed_in": "r²SCAN+U (U = 1 eV on V)", "starting_structure": "a calculated one from the Materials Project"}, "ground_state": {"method": "r²SCAN+U", "program": "our DFT code", "energy_above_hull_meV_per_atom": 8, "magnetic_order": "ferromagnetic"}, "notes_on_the_results": {"notes": ["No expansion was calculated, since the quasi-harmonic approximation needs every phonon to be real.", "There are imaginary modes at 2 of the 9 wavevectors that were calculated. The lowest calculated mode is 95i cm⁻¹ at Γ. It has 61% of its kinetic energy on O and 39% on V, and moves the atoms mostly along a. O moves furthest. So the crystal would distort at 0 K, unless zero-point motion prevents it. Heat can make such a structure stable, which harmonic phonons can't show.", "The remaining notes are on the crystal's structure and ground state.", "The crystal's relaxation began in space group P4_2/mnm with 6 atoms in the primitive cell, and didn't keep that symmetry.", "The crystal lies 8 meV per atom above another structure of this formula, one from our own calculations in space group P2_1/c."]}, "run_times": {"this_property": ["Our DFT code, r²SCAN+U single point, 71 runs (spin-polarised): from 24 s (24 atoms, 256 k-points) to 12 min (96 atoms, 64 k-points) on 16 vCPUs (AMD EPYC), summing to 5.6 h.", "Our DFT code, PBEsol+U single point, 5 runs (spin-polarised): from 11 s (24 atoms, 30 k-points, light settings) to 18 s (24 atoms, 42 k-points) on 4 vCPUs (AMD EPYC), summing to 72 s.", "Our DFT code, PBEsol+U single point, 2 runs (24 atoms, spin-polarised): 15 s (180 k-points) and 19 s (240 k-points) on 16 vCPUs (AMD EPYC).", "Our DFT code, PBEsol+U search for the lowest filling of the orbitals, 2 runs (24 atoms, 18 k-points, spin-polarised, light settings): 11 s to 1.9 min each on 4 vCPUs (AMD EPYC).", "Our DFT code, PBEsol+U relaxation (24 atoms, 80 k-points, spin-polarised, 7 steps): 18 s on 16 vCPUs (AMD EPYC).", "Our DFT code, PBEsol+U single point with band energies (12 atoms, 330 k-points, bands at 197 k-points, spin-polarised): 17 s on 16 vCPUs (AMD EPYC).", "Our DFT code, PBEsol+U single point with band energies, 2 runs (12 atoms, 330 k-points, spin-polarised): 13 s (bands at 20 k-points) and 15 s (bands at 34 k-points) on 4 vCPUs (AMD EPYC).", "Our DFT code, PBEsol+U DFPT permittivity and Born charges with their ground state (12 atoms, 330 k-points, 1,320-point k-mesh for the field's response in a reduced basis, spin-polarised): 6.5 min on 16 vCPUs (AMD EPYC).", "phonopy, phonon spectrum and thermal properties from given force constants (12 atoms): 3 s on 4 vCPUs (AMD EPYC).", "phonopy, phonon density of states from given force constants (12 atoms): 2 s on 4 vCPUs (AMD EPYC).", "Together these used 92 vCPU-hours."]}}